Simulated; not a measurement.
{"step": "CHCHCHCHCHCH* → CHCHCHCH* + C2H2*", "face": "Mo(110)", "about": "Part of a network of reactions for the thermal atomic layer deposition of Mo on itself. The slab was cut from the crystal at rev-vdW-DF2's lattice (a = 3.149 Å), and is 6.7 Å thick, with its lowest 50% of atoms held. In rev-vdW-DF2's tests of this slab with Cl, CO and an adatom, a finer k-mesh than the energies' moved an energy of adsorption by up to 0.03 eV (1.5%), a wider cell (where the site was the same) by 0.02 eV (0.8%), and more held layers by 0.02 eV (0.9%), where the percentages are of those energies' mean size. ", "method": "Plane-wave PAW DFT in our DFT code. rev-vdW-DF2 made the structures and vibrations, from starts that learned potentials proposed, and r²SCAN+rVV10, optB88-vdW and RPBE are single points on those structures. optB88-vdW is close kin to rev-vdW-DF2, so their agreement shows little, and RPBE has no dispersion, so it binds large fragments too weakly. A star marks what is adsorbed. Each fragment is alone in its cell on a clean face, where a film that grows is crowded and rough. Energies are electronic, with no zero-point energy unless they say so. The slab is Mo64, with its lowest 32 atoms held, in a cell of 1.12 nm² by 22.5 Å, with a dipole correction. Its k-mesh is 2×2 shifted for structures and 3×3 for energies, which are extrapolated from a Gaussian smearing of 0.2 eV. Each energy had a search for lower electronic states. rev-vdW-DF2's also tested for a magnet, and the other methods have spin only where it found one. Wavenumbers are with the slab held still, so by the reduced mass the stretch of a bond to one of its atoms is too low, by up to about half where that atom is much the lighter. Reactants and products are each at their lowest found, and apart, from runs that aren't among those timed here. Atoms count as bonded within 1.22 times the sum of their covalent radii plus 0.1 Å, and hollows of different stacking aren't told apart.", "search": "The learned potential PET-MAD began 18 scans and 40 guesses with the bonds half made, and refined the lowest, which it also tried at 24 other places. Another learned potential climbed from 32 copies of the lowest tops. DFT tried 3 of the lowest paths, and a lower one may exist. Moves between sites and conformers are taken to be faster than the step. One calculator jumped between all these structures, which is the likely cause of any warning on its trajectory's energy.", "known_errors": ["Against 15 barriers of small molecules on Ru, Rh, Ir and NiAl, derived from measurements (three are those of functionals that match molecular beams, one of them RPBE), the mean absolute error was 0.41 eV (46% of the mean size) in rev-vdW-DF2, 0.50 (55%) in r²SCAN+rVV10, 0.35 (39%) in optB88-vdW and 0.16 (18%) in RPBE. On average rev-vdW-DF2 put the 7 from the gas 0.56 eV (77%) too low, the 5 splittings on the surface 0.29 eV (31%) too low and the 3 recombinations 0.28 eV (22%) too high. In rev-vdW-DF2, 29 differences between them of over 0.2 eV (0.87 on average) were 58% off, and 86% had the right sign. So rev-vdW-DF2 missed our pass mark (0.2 eV and 25%, with differences under 50% off and 85% right in sign). RPBE met it. Trends between faces are barely tested. No measured case had a halogen, a precursor or a large ligand, or was on Mo or a silicide.", "A random 162 steps were searched again on PET-MAD alone, about three times as hard and from another seed. In rev-vdW-DF2 its top was over 0.1 eV lower (about 14% of a typical barrier) in 24, and that much higher in 11. Only 10 of the lower ones were converged saddles that lead to the products, and those were at most 0.5 eV lower.", "As a test of the program alone, VASP made r²SCAN+rVV10 single points on the same structures for 1099 steps of smaller fragments without spin. Its barriers differed from our DFT code's by a mean 0.004 eV (0.6% of their mean size), and by at most 0.03."], "outcome": "The top is a saddle that was converged on DFT's forces, with a negative curvature along its mode. DFT relaxations from its two sides gave the structures before and after it. Those could stop at 0.05 eV/Å, so either may be a shelf and no true minimum.", "top_above_the_reactants_eV": {"rev-vdW-DF2": 0.48, "r²SCAN+rVV10": 0.52, "optB88-vdW": 0.49, "RPBE": 0.5, "range": "0.04 eV, 8% of their mean size (0.04 eV without RPBE)"}, "reaction_energy_eV": {"rev-vdW-DF2": -1.05, "r²SCAN+rVV10": -1.14, "optB88-vdW": -1.04, "RPBE": -1.09, "range": "0.10 eV, 9% of their mean size (0.10 eV without RPBE)", "signs": "agree"}, "rates": {"about": "By transition-state theory, at kT/h over the highest in free energy of the top and the two sides, with no tunnelling, diffusion or count of equivalent paths. Where two fragments meet, a constant is per site, and is to be multiplied by both coverages. The adsorbate's atoms vibrate harmonically on a rigid slab, with imaginary modes and those under 50 cm⁻¹ raised to that, which understates the entropy of what is loosely bound.", "°C": [200, 300, 400], "forward": {"rev-vdW-DF2_zero_point_change_to_the_top_eV": -0.04, "rev-vdW-DF2_prefactor_over_the_top_at_300_°C_per_s": "8.0e+12", "log10_rate_constant_per_s": {"rev-vdW-DF2": [8.2, 9.1, 9.7], "r²SCAN+rVV10": [7.8, 8.7, 9.4], "optB88-vdW": [8.0, 8.9, 9.6], "RPBE": [8.0, 8.9, 9.5], "range": [0.4, 0.4, 0.3], "range_without_RPBE": [0.4, 0.4, 0.3]}}, "backward": {"rev-vdW-DF2_zero_point_change_to_the_top_eV": 0.02, "rev-vdW-DF2_prefactor_over_the_top_at_300_°C_per_s": "6.1e+12", "log10_rate_constant_per_s": {"rev-vdW-DF2": [-3.8, -0.9, 1.2], "r²SCAN+rVV10": [-5.2, -2.0, 0.2], "optB88-vdW": [-3.8, -0.9, 1.1], "RPBE": [-4.4, -1.4, 0.8], "range": [1.4, 1.1, 1.0], "range_without_RPBE": [1.4, 1.1, 1.0]}}}, "in_rev-vdW-DF2": {"apart": {"CHCHCHCHCHCH*": "C to 3 Mo (×2); H to 1 Mo; C to 1 Mo; C to 2 Mo (×3)", "C2H2*": "C to 3 Mo (×2)", "CHCHCHCH*": "C to 3 Mo (×2); H to 1 Mo; C to 1 Mo; C to 2 Mo"}, "along_the_path": {"before": {"eV_against_the_top_on_the_structures_mesh": -0.12, "parting_C7–C9_Å": 1.57, "bonded": "C to 3 Mo (×3); H to 1 Mo; C to 1 Mo; C to 2 Mo (×2)"}, "top": {"eV_against_the_top_on_the_structures_mesh": 0.0, "parting_C7–C9_Å": 1.87, "bonded": "C to 3 Mo (×3); H to 1 Mo; C to 1 Mo; C to 2 Mo (×2)"}, "after": {"eV_against_the_top_on_the_structures_mesh": -0.66, "parting_C7–C9_Å": 2.79, "bonded": "C to 3 Mo (×3); H to 1 Mo; C to 1 Mo (×2); C to 2 Mo"}}, "at_the_top": {"bonds_to_the_slab_Å": {"C1–Mo(s)": [2.18, 2.19, 2.3], "H2–Mo(s)": [2.09], "C3–Mo(s)": [2.27], "C5–Mo(s)": [2.41, 2.63], "C7–Mo(s)": [2.22, 2.28], "C9–Mo(s)": [2.24, 2.29, 2.51], "C11–Mo(s)": [2.19, 2.24, 2.27]}, "own_bonds_Å": {"C1–H2": 1.14, "C1–C3": 1.42, "C3–C5": 1.45, "C5–C7": 1.48, "C7–C9": 1.87, "C9–C11": 1.48}, "bader_charge_e": -2.29, "bader_charges_e": {"C1": -0.64, "C3": -0.14, "C5": -0.19, "C7": -0.42, "C9": -0.42, "C11": -0.69}, "work_function_eV": {"clean": 4.84, "with_it": 4.14}, "d_band_centre_of_the_bonded_atoms_when_clean_eV": -0.21, "largest_move_of_a_slab_atom_Å": 0.19, "wavenumbers_cm-1": "347i 169 205 262 274 315 337 379 408 449 474 487 495 631 679 722 751 773 826 874 895 962 1022 1091 1105 1132 1179 1232 1344 1367 2536 2913 2915 2975 2996 3010", "structure_Å": "C1 0.00 0.00 1.55; H2 0.98 0.32 2.04; C3 -0.67 -1.01 2.30; H4 -0.14 -1.58 3.08; C5 -2.08 -1.26 2.15; H6 -2.43 -2.07 2.81; C7 -3.16 -0.30 1.82; H8 -3.97 -0.32 2.57; C9 -2.61 1.48 1.72; H10 -2.13 1.48 2.70; C11 -3.70 2.48 1.57; H12 -4.18 2.81 2.51; Mo(s) 1.41 0.76 0.04; Mo(s) -0.42 -1.81 0.19; Mo(s) -1.26 0.92 0.02; Mo(s) -3.15 -1.74 0.04; Mo(s) -4.09 0.77 0.11; Mo(s) -2.26 3.37 0.11; Mo(s) -4.99 3.38 0.05"}}, "run_times": ["a search for a fragment's poses with the learned potential PET-MAD (76 atoms): 205 s on 16 vCPUs (AMD EPYC).", "a search for a step's saddles with the learned potential PET-MAD (76 atoms): 196 s on 16 vCPUs (AMD EPYC).", "rev-vdW-DF2 search for a saddle and its ends in our DFT code, with the learned potential PET-MAD choosing the steps (76 atoms): 990 s on 16 vCPUs (AMD EPYC).", "rev-vdW-DF2 relaxation of a slab in our DFT code (64 atoms): 29 s on 16 vCPUs (AMD EPYC).", "rev-vdW-DF2 single point on a slab in our DFT code, with a search for lower electronic states, 3 runs (64 to 76 atoms): 19 to 298 s each on 16 vCPUs (AMD EPYC).", "r²SCAN+rVV10 single point on a slab in our DFT code, with a search for lower electronic states, 2 runs (64 to 76 atoms): 108 to 123 s each on 16 vCPUs (AMD EPYC).", "optB88-vdW single point on a slab in our DFT code, with a search for lower electronic states, 2 runs (64 to 76 atoms): 37 to 46 s each on 16 vCPUs (AMD EPYC).", "RPBE single point on a slab in our DFT code, with a search for lower electronic states, 2 runs (64 to 76 atoms): 32 to 59 s each on 16 vCPUs (AMD EPYC).", "searches for saddles and their ends with a learned potential, and not DFT (76 atoms): 15 s on one shared H100.", "rev-vdW-DF2 force constants of an adsorbate by finite differences in our DFT code, 2 runs (76 atoms): 415 to 503 s each on 16 vCPUs (AMD EPYC)."]}